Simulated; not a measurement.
{"formula": "Ca5Ge2N6", "space_group": "C2/c", "property": "Seebeck coefficient against doping and temperature", "of": {"carriers": "holes"}, "method": {"name": "Boltzmann equation at a constant relaxation time, on r²SCAN's bands with spin–orbit coupling", "program": "The DFT code and BoltzTraP2 26.3.1", "known_error": "In our only tests with gaps over 1 eV in r²SCAN, on three oxides and TiCoSb, whose gaps reach 2.2 eV, it fell short of all 14 measured coefficients, typically by a third. Our checks add no k-points between the lines that a note describes, so a value can occasionally be off by several times what they show, above all where many bands cross near an edge, as in a supercell."}, "notes": ["Each mass is that of one parabolic band with as many holes and the same conductivity or Seebeck coefficient.", "The values without an axis are for grains of all orientations side by side. In so low a symmetry the axes are the conductivity's principal ones, which are found anew at each doping and temperature.", "While one sign of carrier conducts, the coefficient depends on how the relaxation time changes with energy, and not on its length. The second set of values has scattering in proportion to the density of states, which in doped crystals missed measurements by more, nearly always falling short, and sometimes had the wrong sign.", "The highest power factor is sought among the dopings of 10¹⁷ to 10²¹ per cm³ that give the coefficient the carriers' own sign, and leave the Fermi level within 0.5 eV of the gap.", "Doping only moves the Fermi level in the static crystal's bands, which is crude at 10²¹ per cm³. Phonon drag and polarons are left out, and whether the crystal can be so doped or so heated isn't calculated.", "The remaining notes are on the crystal's structure and ground state.", "The gap in r²SCAN is typically 20 to 30% too narrow, by our tests."], "structure": {"cell": {"a": 10.171, "b": 6.001, "c": 12.987, "beta": 99.45}, "sites": [["Ca", "4e", 0, 0.1219, 0.25], ["Ca", "8f", 0.0753, 0.2466, 0.0055], ["Ca", "8f", 0.1513, 0.4084, 0.7157], ["Ge", "8f", 0.2199, 0.3731, 0.4201], ["N", "8f", 0.0495, 0.4587, 0.3707], ["N", "8f", 0.1522, 0.0286, 0.6553], ["N", "8f", 0.2284, 0.0482, 0.4363]], "relaxed_in": "r²SCAN", "starting_structure": "a calculated one from the Materials Project"}, "values": {"net_doping_per_cm3": [1e+18, 1e+19, 1e+20, 1e+21], "seebeck_coefficient_microvolt_per_K": {"300 K": [615, 417, 224, 68], "600 K": [700, 502, 305, 124], "900 K": [752, 554, 356, 167]}, "seebeck_coefficient_with_scattering_by_density_of_states_microvolt_per_K": {"300 K": [572, 374, 181, 17], "600 K": [646, 448, 251, 62], "900 K": [696, 497, 299, 106]}, "seebeck_coefficient_by_axis_microvolt_per_K": {"best conducting": {"300 K": [607, 409, 216, 55], "600 K": [684, 486, 289, 103], "900 K": [730, 532, 334, 144]}, "second": {"300 K": [626, 428, 235, 83], "600 K": [722, 524, 327, 150], "900 K": [776, 578, 381, 190]}, "third": {"300 K": [652, 454, 258, 89], "600 K": [732, 534, 337, 150], "900 K": [788, 589, 392, 202]}}, "conductivity_over_relaxation_time_1e18_per_ohm_m_s": {"300 K": [0.016, 0.16, 1.5, 12], "600 K": [0.011, 0.11, 1.1, 8.7], "900 K": [0.008, 0.08, 0.78, 6.5]}, "conductivity_over_relaxation_time_by_axis_1e18_per_ohm_m_s": {"best conducting": {"300 K": [0.031, 0.31, 3.0, 20], "600 K": [0.021, 0.21, 2.0, 14], "900 K": [0.013, 0.13, 1.3, 10]}, "second": {"300 K": [0.014, 0.14, 1.3, 12], "600 K": [0.011, 0.11, 1.1, 9.6], "900 K": [0.0087, 0.087, 0.86, 7.7]}, "third": {"300 K": [0.0026, 0.026, 0.27, 2.9], "600 K": [0.0025, 0.025, 0.25, 2.3], "900 K": [0.0021, 0.021, 0.2, 1.9]}}, "fermi_level_below_the_valence_band_top_eV": {"300 K": [-0.13, -0.07, 0.0, 0.11], "600 K": [-0.31, -0.19, -0.07, 0.08], "900 K": [-0.53, -0.35, -0.17, 0.03]}, "conductivity_mass_in_electron_masses": {"300 K": [1.8, 1.8, 1.8, 2.4], "600 K": [2.5, 2.5, 2.5, 3.2], "900 K": [3.5, 3.5, 3.6, 4.3]}, "seebeck_mass_in_electron_masses": {"300 K": [2.6, 2.6, 2.5, 2.3], "600 K": [2.5, 2.5, 2.5, 2.4], "900 K": [2.5, 2.5, 2.5, 2.4]}, "highest_power_factor_over_relaxation_time_1e10_W_per_m_K2_s": {"300 K": 8.6, "600 K": 15, "900 K": 18}, "doping_at_that_power_factor_per_cm3": {"300 K": 2e+20, "600 K": 5e+20, "900 K": 8e+20}, "seebeck_coefficient_at_that_power_factor_microvolt_per_K": {"300 K": 158, "600 K": 177, "900 K": 185}, "gap_of_these_bands_eV": 2.53}, "ground_state": {"method": "r²SCAN", "program": "dft", "energy_above_hull_meV_per_atom": 14, "magnetic_order": "none"}, "notes_on_the_results": {"notes": ["The bands have a gap of 2.53 eV, against a gap of 2.53 eV without spin–orbit coupling.", "The sums count the calculated bands' states within 1.2 eV of the band edges, with BoltzTraP2's limit on the Fermi function's argument (fd._FD_XMAX) set to 60. For the second set, our script finds the mean squared velocity at each energy in bins of 0.005 meV, on up to eight randomly shifted k-meshes.", "BoltzTraP2 interpolated the bands from 828 k-points that symmetry leaves distinct, and misses further points near the edges by about 1 meV. The crystal's lattice planes lie up to 12.8 Å apart, so each k-point near a band edge was put on a line of 16 across the zone, at right angles to those planes. As a check, the sums were repeated with lines of half as many, and with a Fourier series that is smoother from one line to the next, each time with other random shifts. That changes the given tables of Seebeck coefficients and conductivities by 5% or less, with a coefficient's size taken as at least 86 μV/K and at most 500.", "The remaining notes are on the crystal's structure and ground state.", "The crystal lies 14 meV per atom above another structure of this formula, one built by analogy with a form of Ca₅Si₂N₆, in space group C2/m."]}, "run_times": {"this_property": ["r²SCAN+SOC single point with band energies (26 atoms, 24 k-points, bands at 39 k-points): 4 s on one H100 GPU.", "r²SCAN+SOC single point with band energies, 6 runs (26 atoms, 24 k-points): from 60 s (bands at 41 k-points) to 2.9 min (bands at 168 k-points) on 16 vCPUs, summing to 13 min.", "BoltzTraP2, band interpolation and Boltzmann transport, 3 runs (26 atoms, 19 bands): from 15 s (420 irreducible k-points) to 46 s (828 irreducible k-points) on 4 vCPUs (AMD EPYC), summing to 90 s.", "Together these used 3.6 vCPU-hours and 4 s of an H100."]}}